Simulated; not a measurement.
{"formula": "Y2GeMoO8", "space_group": "I-4", "property": "large polarons", "method": {"name": "r²SCAN, by Fröhlich's model and Feynman's solution of it, from the band masses, the Born charges and the vibrations at Γ", "program": "dft", "known_error": "In our tests on six simple semiconductors and halides, the electrons' coupling lay within 20% of the value that follows from measurements in five (listed by Devreese, arXiv:cond-mat/0004497) and was half of it in CuCl (whose measured phonon we took from memory), and holes, edges of d or f bands and compounds of Pb, Bi or Po weren't tested."}, "notes": ["Masses are in electron masses, at the polar phonons' energy from each band edge, and α is the Fröhlich coupling. The model leaves out short-range forces, which can trap a carrier whatever its α.", "Here k is in the reciprocal vectors of the cell that is given.", "The remaining notes are on the crystal's structure and ground state.", "The gap in r²SCAN is typically 20 to 30% too narrow, by our tests."], "structure": {"cell": {"a": 5.093, "c": 11.037}, "sites": [["Y", "2a", 0, 0, 0], ["Y", "2c", 0, 0.5, 0.25], ["Ge", "2b", 0, 0, 0.5], ["Mo", "2d", 0, 0.5, 0.75], ["O", "8g", 0.1559, 0.2418, 0.8318], ["O", "8g", 0.1671, 0.7575, 0.4134]], "relaxed_in": "r²SCAN", "starting_structure": "a guess, made by putting other elements into another crystal's structure, and relaxing or resizing it with learned potentials"}, "values": {"electron_frohlich_coupling": 5.3, "electron_polaron_binding_meV": 365, "electron_polaron_mass_m_e": null, "hole_frohlich_coupling": null, "hole_polaron_binding_meV": null, "hole_polaron_mass_m_e": null, "mean_longitudinal_polar_phonon_meV": 63}, "ground_state": {"method": "r²SCAN", "program": "dft", "energy_above_hull_meV_per_atom": 0, "magnetic_order": "none"}, "notes_on_the_results": {"notes": ["ε∞ is 4.36 and ε₀ is 15.6, and 1/ε∞ − 1/ε₀, as a mean over directions, is 0.165. The longitudinal polar modes that screen most lie between 29 and 110 meV. One mean stands for them only roughly.", "Electrons, at the zone-boundary point k = (0.5, 0.5, 0): the conductivity mass is 3.4, and α uses ⟨√m⟩² = 4.5. Summed over the polar modes, α is 5.30, and with a mean phonon of 64 meV the length √(ħ/2mω) is 3.6 Å. The polaron is bound by 365 meV, and its mass is 81. With the band's anisotropy, the coupling is taken to add to the polaron's mass as α = 7.63 would in a round band. By direction and band, the masses run from about 1.7 to 56 or more, so one mass stands for them only roughly. The polaron's mass counts as no value, since at so strong a coupling it rises steeply with any error in α, and the carrier may trap itself. Another valley at the zone-boundary point k = (0, 0, 1), 0.12 eV further from the gap, is left out.", "Holes, at a point near k = (0.09, 0.53, 0.02): the conductivity mass is 3.8, and α uses ⟨√m⟩² = 4.6. Summed over the polar modes, α is 5.35, and with a mean phonon of 63 meV the length √(ħ/2mω) is 3.6 Å. The polaron is bound by 368 meV, and its mass is 34. With the band's anisotropy, the coupling is taken to add to the polaron's mass as α = 6.37 would in a round band. By direction and band, the masses run from about 1.9 to 9.1 or more, so one mass stands for them only roughly. The polaron's mass is unsure, since at so strong a coupling it rises steeply with any error in α, and the carrier may trap itself. None of these numbers for the holes counts as a value, since in r²SCAN another valley at the zone-boundary point k = (0, 0, 1), or a flat stretch of the band, lies within 0.05 eV of their edge, and the model leaves that out."]}, "run_times": {"this_property": ["r²SCAN DFPT Γ-point phonons, permittivity and Born charges with their ground state (12 atoms, 128 k-points, further k-points of its own for the field's response): 25 s on 16 vCPUs (AMD EPYC).", "r²SCAN single point with band energies, 4 runs (12 atoms, 75 k-points): from 6 s (bands at 1 k-point) to 21 s (bands at 91 k-points) on 4 vCPUs (AMD EPYC), summing to 43 s.", "r²SCAN single point with band energies (12 atoms, 75 k-points, bands at 393 k-points): 22 s on 16 vCPUs (AMD EPYC).", "Together these used 15 vCPU-minutes."]}}